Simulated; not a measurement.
{"formula": "Sr3PaPu2N6", "space_group": "C2/m", "property": "magnetic ground state among collinear orders", "method": {"name": "r²SCAN", "program": "dft", "known_error": "On compounds of Ce, Yb and the actinides in our tests, it told rightly whether a magnet has a net moment or is an antiferromagnet in 29 of 41, and gave moments to 30 of 43 that have no magnetic order."}, "notes": ["The moments are spins alone, and a site's is that within a sphere whose radius is about 0.4 of its atom's shortest bond.", "A label such as N1 counts that element's sites, in the structure's order.", "The values with spin–orbit coupling rest on a further run, with no atom moved and the spins started along c. All the others leave it out. A small change in an actinide's spin doesn't show that the coupling matters little.", "The polarisation is averaged over about 0.1 eV.", "Few compounds of Pa have been made, so a missing competing phase is likelier than usual.", "A partly filled 5f shell has several states in r²SCAN, and a calculation can end in one that is up to 0.1 eV per atom above the lowest, with another gap and another ranking of the magnetic orders. In our tests, r²SCAN's volumes for metals with moments on plutonium ran from 6% too small to 10% too large.", "The moments on plutonium are the spins alone, without the orbital moment, which opposes the spin and is usually as large or larger. The real moments on plutonium, and their order, may be quite different, and in many such metals they vanish. With five 5f electrons plutonium's real moment is about 1 μB at most, and with six it is zero, so a larger spin here doesn't mean a larger real moment.", "r²SCAN can give a metal moments that are too large, or that the real one lacks, and can choose the wrong order."], "caution": "Some of these results are doubtful; see the notes after them.", "structure": {"cell": {"a": 6.241, "b": 10.804, "c": 6.323, "beta": 108.81}, "sites": [["Sr", "2a", 0, 0, 0], ["Sr", "4g", 0, 0.3323, 0], ["Pa", "2d", 0, 0.5, 0.5], ["Pu", "4h", 0, 0.1663, 0.5], ["N", "4i", 0.252, 0, 0.7072], ["N", "8j", 0.2304, 0.338, 0.7029]], "relaxed_in": "r²SCAN", "starting_structure": "a calculated one from the Alexandria database"}, "values": {"magnetic_order": "ferromagnetic", "kind_of_order_is_decided_in_this_method": true, "net_moment_μB_per_formula_unit": 9.0, "magnetisation_T": 0.52, "site_moments_μB": {"Pa": 0.07, "Pu": 4.03, "N1": -0.08, "N2": -0.09}, "spin_polarisation_at_fermi_level_percent": 100, "whole_band_gap_of_the_insulating_spin_eV": 1.56, "with_spin_orbit": {"sizes_of_spin_moments_μB": {"Pu": 3.82}, "net_spin_moment_μB_per_formula_unit": 8.69}, "without_it_on_the_same_k_points": {"sizes_of_spin_moments_μB": {"Pu": 4.02}, "net_spin_moment_μB_per_formula_unit": 9.0}, "list_of_orders": [{"order": "parallel spins", "energy_meV_per_magnetic_atom": 0}, {"order": "spins opposed in none of the Pu–Pu pairs at 3.60 Å, all at 6.32 Å and none at 7.20 Å", "energy_meV_per_magnetic_atom": 6.1}, {"order": "spins opposed in 1/3 of the Pu–Pu pairs at 3.60 Å, all at 6.32 Å and 2/3 at 7.20 Å", "energy_meV_per_magnetic_atom": 18.7}, {"order": "spins opposed in 1/3 of the Pu–Pu pairs at 3.60 Å, all at 6.32 Å and all at 7.20 Å", "energy_meV_per_magnetic_atom": 24}, {"order": "spins opposed in all of the Pu–Pu pairs at 3.60 Å, none at 6.32 Å and all at 7.20 Å", "energy_meV_per_magnetic_atom": 65}]}, "ground_state": {"method": "r²SCAN", "program": "dft", "energy_above_hull_meV_per_atom": 12}, "notes_on_the_results": {"notes": ["By their coarse meshes of k-points, the list's energies can be several meV off.", "This is the lowest state found from 13 collinear starts. The list's distances and energies, per Pu, are from rougher runs with fewer k-points, on the structure relaxed from parallel spins. With the full k-points, and relaxed only where that promised a gain, the best other state lies 6.5 meV per Pu higher. The list leaves out further states, from +25 up.", "It is a half-metal, with its gap in the minority spin. DFT can miss strong correlation in the 5f bands of protactinium and plutonium, so the real states at the Fermi level may be quite different."]}}